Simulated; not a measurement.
{"formula": "IrVO5", "space_group": "C2/c", "property": "Bader charges", "method": {"name": "r²SCAN, with Bader's analysis of the density", "program": "our DFT code", "known_error": "In our tests on over 100 crystals, our DFT code's and VASP's mean charges of an element differed by 0.01 e in the median, and by about 0.3 e at most, in perchlorates, where our DFT code's match a calculation with all the electrons."}, "notes": ["Sites are numbered by element in the order of the structure's list, and are given only where an element's atoms differ by 0.05 e or more.", "A Bader charge is not an oxidation state: in a salt it's usually smaller, and in an alloy it also counts how the atoms share the space.", "Our own script averages the atoms' charges, and gives any maximum of the density on a bond between two like atoms of a non-metal or metalloid to those atoms.", "Electrons between the atoms, as in an electride, count as an atom's unless the density has a maximum there.", "The values leave out spin–orbit coupling.", "The remaining notes are on the crystal's structure and ground state.", "Without a U, r²SCAN can turn an insulating oxide or halide with moments into a metal.", "r²SCAN can give a metal moments that are too large, or that the real one lacks, and can choose the wrong order."], "caution": "The crystal's structure or ground state is in some doubt; see the notes after the results.", "values": {"mean_charges_e": {"Ir": 2.26, "V": 2.27, "O": -0.91}, "charges_of_unlike_sites_e": {"O1": -0.79, "O2": -0.94, "O3": -0.94}, "mean_basin_volumes_Å3": {"Ir": 11.1, "V": 7.7, "O": 14.6}}, "structure": {"cell": {"a": 7.637, "b": 7.628, "c": 7.215, "beta": 119.27}, "sites": [["Ir", "4a", 0, 0, 0], ["V", "4e", 0, 0.3844, 0.25], ["O", "4e", 0, 0.9535, 0.25], ["O", "8f", 0.0161, 0.2506, 0.4469], ["O", "8f", 0.2065, 0.4809, 0.844]], "relaxed_in": "r²SCAN", "starting_structure": "a calculated one from the Alexandria database"}, "ground_state": {"method": "r²SCAN", "program": "our DFT code", "energy_above_hull_meV_per_atom": 64, "magnetic_order": "antiferromagnetic"}, "notes_on_the_results": {"notes": ["The remaining notes are on the crystal's structure and ground state.", "Spin–orbit coupling takes the ground state's density of states at the Fermi level from 0.11 to 0.15 per eV per atom.", "The moments vanish in a run with spin–orbit coupling, so the magnetic order that is given may exist only without it."]}, "run_times": {"this_property": ["Our DFT code, r²SCAN single point with Bader charges (14 atoms, 512 k-points, spin-polarised): 1.7 min on 16 vCPUs (AMD EPYC)."]}}